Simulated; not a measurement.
{"formula": "AgNpH2Cl8", "space_group": "P-1", "property": "Bader charges", "method": {"name": "r²SCAN+rVV10, with Bader's analysis of the density", "program": "our DFT code", "known_error": "In our tests on over 100 crystals, our DFT code's and VASP's mean charges of an element differed by 0.01 e in the median, and by about 0.3 e at most, in perchlorates, where our DFT code's match a calculation with all the electrons."}, "notes": ["Sites are numbered by element in the order of the structure's list, and are given only where an element's atoms differ by 0.05 e or more.", "A Bader charge is not an oxidation state: in a salt it's usually smaller, and in an alloy it also counts how the atoms share the space.", "Our own script averages the atoms' charges, and gives any maximum of the density on a bond between two like atoms of a non-metal or metalloid to those atoms.", "The values leave out spin–orbit coupling.", "The remaining notes are on the crystal's structure and ground state.", "A partly filled 5f shell has several states in r²SCAN, and a calculation can end in one that is up to 0.1 eV per atom above the lowest, with another gap and another ranking of the magnetic orders.", "The ground state's moments on neptunium are the spins alone, without the orbital moments that spin–orbit coupling brings. The real moments on neptunium, and their order, may be quite different, or they may vanish.", "r²SCAN puts the filled 5f levels of neptunium too high and the empty ones too low, so the real gap may be much wider than r²SCAN's, as it was by 1.5 to 2 eV in our tests of three dioxides.", "r²SCAN+rVV10 can choose the wrong magnetic order, or give one to a crystal that really has none."], "caution": "The crystal's structure or ground state is in some doubt; see the notes after the results.", "values": {"mean_charges_e": {"Ag": 0.66, "Np": 2.35, "H": 0.35, "Cl": -0.47}, "charges_of_unlike_sites_e": {"Cl1": -0.51, "Cl2": -0.51, "Cl3": -0.51, "Cl4": -0.33}, "mean_basin_volumes_Å3": {"Ag": 18.5, "Np": 17.0, "H": 4.1, "Cl": 30.5}}, "structure": {"cell": {"a": 6.125, "b": 6.447, "c": 7.331, "alpha": 89.79, "beta": 89.95, "gamma": 87.69}, "sites": [["Ag", "1a", 0, 0, 0], ["Np", "1b", 0, 0, 0.5], ["H", "2i", 0.2677, 0.3579, 0.1752], ["Cl", "2i", 0.2492, 0.8279, 0.2624], ["Cl", "2i", 0.2496, 0.8304, 0.7383], ["Cl", "2i", 0.2376, 0.3089, 0.4947], ["Cl", "2i", 0.265, 0.343, -0.0013]], "relaxed_in": "r²SCAN+rVV10", "starting_structure": "a calculated one from the Alexandria database"}, "ground_state": {"method": "r²SCAN+rVV10", "program": "our DFT code", "energy_above_hull_meV_per_atom": 17, "magnetic_order": "antiferromagnetic", "kind_of_order_is_decided_in_this_method": false}, "notes_on_the_results": {"notes": ["The remaining notes are on the crystal's structure and ground state.", "The magnetic order is undecided, since the lowest states are too close to rank with confidence.", "The gap depends on the order: in r²SCAN+rVV10 and on the same k-points, another state, with a net moment of 2.0 μB per formula unit, has a gap that is 0.07 eV narrower."]}, "run_times": {"this_property": ["Our DFT code, r²SCAN+rVV10 single point with Bader charges (24 atoms, 72 k-points, spin-polarised): 6.1 min on 16 vCPUs (Intel Xeon)."]}}